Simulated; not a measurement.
{"formula": "C15H14Br2O4", "space_group": "P-1", "property": "orbital make-up of the electronic states", "method": {"name": "r²SCAN+rVV10, with Löwdin's projections of the states", "program": "our DFT code", "known_error": "In our tests on 61 crystals, our DFT code and VASP agreed within 0.05 eV on a centre and 1 point on a share nine times in ten, but another choice of orbitals often changes a share by 10 to 60% of itself, and typically moves a centre by 0.1 eV, or by 0.3 for an early metal's d and 0.7 for a metal's p."}, "notes": ["Our DFT code projects the states on free atoms' orbitals, made orthogonal by Löwdin's method, and our own script averages over energy, so counts and shares are approximate.", "A shell's centre is the mean energy of the middle 80% of its filled states, over all its element's atoms, and its marks are the means around their 10% and 90% points. Its count includes its share of the bonds, so a formally empty shell has one too.", "What a shell has below the lowest energy that is counted, as in the 2s bands of N, O and F, is left out, so its count can be short.", "Energies are from the valence-band top, and states are counted down to −12 eV. A shell may have gaps between its marks, so its centre is a mean and needn't be a level. Weight in a distant band can pull a mark far out, and the centre too.", "The shares of the highest filled and the lowest empty state are means over any states that are degenerate with them. Those within 0.3 eV can differ, since a flatter band nearby can outweigh that state.", "The rest of the states lies in shells that aren't named, such as most elements' outer s, or in no orbital, as between the atoms.", "These states are calculated without spin–orbit coupling, which would split Br 4p.", "The remaining notes are on the crystal's structure and ground state.", "In a crystal of molecules, the gap in r²SCAN+rVV10 was typically 35 to 45% narrower than by G₀W₀ in our tests."], "structure": {"cell": {"a": 6.926, "b": 8.424, "c": 13.099, "alpha": 104.62, "beta": 92.72, "gamma": 104.07}, "sites": [["C", "2i", 0.0725, 0.283, 0.0856], ["C", "2i", 0.2027, 0.8142, 0.1829], ["C", "2i", 0.2368, 0.6448, 0.6097], ["C", "2i", 0.2428, 0.3653, 0.4893], ["C", "2i", 0.2475, 0.5383, 0.5084], ["C", "2i", 0.2519, 0.8118, 0.6221], ["C", "2i", 0.2618, 0.2717, 0.3898], ["C", "2i", 0.2706, 0.6114, 0.4235], ["C", "2i", 0.2735, 0.8883, 0.5348], ["C", "2i", 0.2882, 0.3492, 0.3064], ["C", "2i", 0.2926, 0.5203, 0.3218], ["C", "2i", 0.2954, 0.3095, 0.1186], ["C", "2i", 0.3333, 0.6099, 0.2369], ["C", "2i", 0.3818, 0.1954, 0.0347], ["C", "2i", 0.4012, 0.4988, 0.1413], ["H", "2i", -0.0002, 0.1468, 0.0623], ["H", "2i", -0.0002, 0.3447, 0.15], ["H", "2i", 0.0605, 0.8409, 0.1655], ["H", "2i", 0.0531, 0.3346, 0.0184], ["H", "2i", 0.2202, 0.5911, 0.6768], ["H", "2i", 0.2253, 0.3056, 0.5537], ["H", "2i", 0.2886, 0.8147, 0.1146], ["H", "2i", 0.2889, 0.9132, 0.2519], ["H", "2i", 0.2586, 0.1389, 0.3754], ["H", "2i", 0.2957, 0.0636, 0.0218], ["H", "2i", 0.3709, 0.2298, 0.96], ["H", "2i", 0.376, 0.5407, 0.0707], ["H", "2i", 0.4521, 0.7277, 0.2696], ["H", "2i", 0.4623, 0.7943, 0.9406], ["O", "2i", 0.1571, 0.653, 0.2045], ["O", "2i", 0.2766, 0.7777, 0.4371], ["O", "2i", 0.287, 0.035, 0.5377], ["O", "2i", 0.3165, 0.2509, 0.2125], ["Br", "2i", 0.2435, 0.9587, 0.7556], ["Br", "2i", 0.3033, 0.4568, 0.8339]], "relaxed_in": "r²SCAN+rVV10", "starting_structure": "a measured one from the Crystallography Open Database"}, "values": {"filled_shells": {"C 2p": {"electrons_per_atom": 2.7, "centre_eV": -5.45, "lower_mark_eV": -9.7, "upper_mark_eV": -1.8}, "H 1s": {"electrons_per_atom": 0.7, "centre_eV": -5.43, "lower_mark_eV": -9.5, "upper_mark_eV": -3.0}, "O 2p": {"electrons_per_atom": 4.4, "centre_eV": -4.4, "lower_mark_eV": -8.9, "upper_mark_eV": -1.2}, "Br 4p": {"electrons_per_atom": 5.0, "centre_eV": -2.56, "lower_mark_eV": -5.7, "upper_mark_eV": -1.4}}, "shares_within_0.3_eV_of_the_valence_band_top_percent": {"C 2p": 65, "O 2p": 22, "Br 4p": 12, "the rest": 1}, "shares_within_0.3_eV_of_the_conduction_band_bottom_percent": {"C 2p": 77, "O 2p": 17, "Br 4p": 2, "the rest": 4}, "shares_of_the_highest_filled_state_percent": {"C 2p": 68, "O 2p": 23, "Br 4p": 8, "the rest": 1}, "shares_of_the_lowest_empty_state_percent": {"C 2p": 75, "O 2p": 18, "Br 4p": 2, "the rest": 4}}, "ground_state": {"method": "r²SCAN+rVV10", "program": "our DFT code", "energy_above_hull_meV_per_atom": 236, "magnetic_order": "none"}, "notes_on_the_results": {"notes": ["The remaining notes are on the crystal's structure and ground state.", "Its volume ends 6% smaller than in the measured structure from which it began. The calculation leaves out thermal and zero-point expansion."]}, "run_times": {"this_property": ["Our DFT code, r²SCAN+rVV10 single point with density of states (70 atoms, 48 k-points, 315-point k-mesh for the density of states): 3.9 min on 16 vCPUs (AMD EPYC)."]}}